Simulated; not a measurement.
{"property": "how strain changes a point defect's energies", "host": "hcp Ru", "formula": "Ru", "defect": "Zr on a site of Ru", "symbol": "Zr_Ru", "method": "Plane-wave PAW DFT, in a supercell of 96 sites with 6×6×6 k-points, Methfessel–Paxton smearing of 0.2 eV and the defect's own symmetry, at 0 K and without vibrations, dispersion or spin–orbit coupling. It started on that site and was rattled and relaxed, and no other site was searched. PBEsol relaxed the atoms to 0.005 eV/Å without strain, and to 0.01 at each strain of the series. r²SCAN and RPBE each moved the atoms again, without strain. Each method has its own lattice and elastic constants, and its cutoff's middle is 390 eV in PBEsol, 450 eV in r²SCAN and 390 eV in RPBE. Each relaxed cell was searched for lower electronic states of that symmetry. A strained one starts from the unstrained structure and magnetic order, so another form may come lower under strain. Dipoles come from the stress less the perfect supercell's, averaged over the defect's own symmetry.", "known_error": "On about 4×4×4 k-points the main method (PBEsol, or RPBE in Fe, Co and Ni) missed 63 measured volumes of solutes and vacancies in elemental metals by just over 25% of their mean size on average, with every clear sign right, which narrowly fails a mark that was set beforehand. It was worst in iron and for both vacancies that were checked, whose contractions came out about twice the measured ones. No compound was checked. The series' departures from straight lines depend on the k-mesh, and are unsure.", "definitions": "Strain and stress are positive in tension. The conventional cell's a lies along x and its b in the plane of x and y, and tensors are listed as xx, yy, zz, yz, xz and xy. The elastic dipole is minus the formation energy's slope in the strain, with the atoms' chemical potentials fixed. The relaxation volume is that energy's slope in the pressure, where 1 Å³ is 6.24 meV/GPa. It's the crystal's change of volume at a fixed number of sites. An atom's listed neighbours are only its nearest, and may leave out bonds that are over about a tenth longer. Under biaxial strain the crystal is a film on the named plane with a free face, and under uniaxial stress a bar along the named direction with free sides, both by linear elasticity.", "notes": ["In this host the slopes under biaxial strain or uniaxial stress may depend on the k-mesh. In three of eight repeats on a finer k-mesh in non-cubic metals, a single defect's slope under biaxial strain or uniaxial stress moved by 12 to 17%, while its volume held."], "host_crystal": {"space_group": "P6_3/mmc", "a_b_c_Å": {"PBEsol": [2.691, 2.691, 4.247], "r²SCAN": [2.704, 2.704, 4.262], "RPBE": [2.734, 2.734, 4.312]}, "volume_per_atom_Å3": {"PBEsol": 13.32, "r²SCAN": 13.49, "RPBE": 13.96}, "bulk_modulus_GPa": {"PBEsol": 347, "r²SCAN": 338, "RPBE": 296}, "elastic_constants_in_PBEsol_GPa": {"C11": 630, "C12": 203, "C13": 189, "C33": 711, "C44": 209, "C66": 214}}, "structure_in_PBEsol": {"point_group_within_0.04_Å": "-6m2", "in_words": "One Zr has 12 Ru at 2.70 to 2.75 Å, and lies on a site of Ru, which in the perfect crystal has 12 neighbours at a mean 2.66 Å.", "nearest_atoms_Å": ["Zr 0.00 0.00 0.00", "Ru 1.38 -0.80 2.18", "Ru 1.38 -0.80 -2.18", "Ru 0.00 1.59 2.18", "Ru -1.38 -0.80 2.18", "Ru 0.00 1.59 -2.18", "Ru -1.38 -0.80 -2.18", "Ru -1.38 2.38 0.00", "Ru -2.75 0.01 0.00", "Ru 1.37 -2.38 0.00", "Ru 2.75 0.01 0.00", "Ru -1.37 -2.38 0.00", "Ru 1.38 2.38 0.00"]}, "Bader_charges_and_volumes_in_PBEsol": "Zr +1.42 e and 11.4 Å³", "elastic_dipole_eV": {"PBEsol": [12.6, 12.6, 16.8, 0.0, 0.0, 0.0], "r²SCAN": [13.1, 13.1, 17.6, 0.0, 0.0, 0.0], "RPBE": [11.9, 11.9, 15.7, 0.0, 0.0, 0.0]}, "relaxation_volume_Å3": {"PBEsol": 6.4, "r²SCAN": 6.9, "RPBE": 7.1}, "slopes_of_the_formation_energy": {"meV_per_%_of_biaxial_strain": {"(0 0 1)": {"PBEsol": -163, "r²SCAN": -168, "RPBE": -156}}, "meV_per_%_of_strain_under_uniaxial_stress": {"[1 0 0]": {"PBEsol": -60, "r²SCAN": -62, "RPBE": -58}}}, "agreement_of_the_methods": "Each of the defect's volumes and slopes has 3 methods. Of the 3 that aren't close to zero, they agree on every sign, and their range is a median 7% of the largest size.", "series_in_PBEsol": {"hydrostatic_pressure": {"volume_change_%": [-1.5, 0.0, 1.5], "pressure_GPa": [5.41, 0.0, -5.01], "defect": {"change_in_formation_energy_meV": [209, 0, -207], "mean_distance_from_Zr_to_its_12_nearest_Ru_Å": [2.706, 2.722, 2.739]}}, "biaxial_strain_on_(0 0 1)": {"strain_%": [-2.0, -1.0, 0.0, 1.0, 2.0], "stress_GPa": [-16.55, -7.79, 0.0, 6.87, 12.88], "volume_change_per_unit_strain": 1.47, "defect": {"change_in_formation_energy_meV": [337, 165, 0, -163, -327], "mean_distance_from_Zr_to_its_12_nearest_Ru_Å": [2.692, 2.707, 2.722, 2.738, 2.754]}}, "uniaxial_stress_along_[1 0 0]": {"strain_%": [-1.0, 0.0, 1.0], "stress_GPa": [-5.65, 0.0, 5.15], "volume_change_per_unit_strain": 0.54, "defect": {"change_in_formation_energy_meV": [59, 0, -62], "mean_distance_from_Zr_to_its_12_nearest_Ru_Å": [2.717, 2.722, 2.728]}}}, "run_times": ["PBEsol relaxation, in the DFT code (96 atoms): 36 s on 32 vCPUs (AMD EPYC).", "PBEsol relaxation and search for lower states of the perfect supercell, in the DFT code (96 atoms): 78 s on 32 vCPUs (AMD EPYC).", "PBEsol relaxation and search for lower states, in the DFT code (96 atoms): 263 s on 32 vCPUs (AMD EPYC).", "PBEsol relaxations and searches for lower states under strain of the perfect supercell, in the DFT code, 3 runs (96 atoms): 152 to 347 s each on 32 vCPUs (AMD EPYC).", "PBEsol relaxations and searches for lower states under strain, in the DFT code, 3 runs (96 atoms): 670 to 1,002 s each on 32 vCPUs (AMD EPYC).", "r²SCAN relaxation and search for lower states of the perfect supercell, in the DFT code (96 atoms): 107 s on 32 vCPUs (AMD EPYC).", "r²SCAN relaxation and search for lower states, in the DFT code (96 atoms): 675 s on 32 vCPUs (AMD EPYC).", "RPBE relaxation and search for lower states of the perfect supercell, in the DFT code (96 atoms): 71 s on 32 vCPUs (AMD EPYC).", "RPBE relaxation and search for lower states, in the DFT code (96 atoms): 254 s on 32 vCPUs (AMD EPYC)."]}